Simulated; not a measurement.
{"series": "A film of a tetragonal (P4mm) perovskite-type crystal (001), 17 cation planes thick, ending in BO₂, at −1% strain, between SrO-ended SrRuO₃(001) electrodes", "what_changes": "the film", "about": "These values are gathered from the members' own records, and the series may have further members that aren't given here. A pair of members is compared in the methods that have both. The methods disagree on it if two put it in opposite orders, each by more than any stated margin, and it's otherwise too close to tell if one is within that margin. Signs are counted likewise. A percentage is null where the mean size is within the margin. Agreement between methods doesn't show that they're right.", "quantities": [{"quantity": "the electron barrier at the top electrode, with the polarisation pointing towards it, with HSE06's band edges, in eV", "methods_and_checks": ["Each is a shorted, periodic stack at 0 K, relaxed in r²SCAN+rVV10 in VASP from one domain, with interfaces that the learned potential PET-MAD proposed. The other methods are single points on that structure. The electrodes are strained onto the film, by amounts and in cells that can differ between members. An alloy is one ordered arrangement. A stack with an electrode of pure Fe, Co or Ni has collinear spin, and any other has no spin, even if it's magnetic. A barrier is the distance from the Fermi level to the film's band edge, extrapolated to its outermost cations along the straight line of the electrostatic potential at its middle's atoms, whose slope is the field. In a polar (001) fluorite that line is fitted with a tail from each face, which falls to 31% a plane, so its field is the one that the middle would have without the faces' distortions. The values with HSE06's edges are r²SCAN+rVV10's, moved by HSE06's shift of the edge in the film's bulk, so for one bulk their changes are r²SCAN+rVV10's own. These ideal interfaces miss our marks against measured ones, which are rough, oxidised and full of defects. Our 52 barriers with HSE06's edges are a mean of 0.6 eV (28%) off, counting three that we couldn't calculate as wholly wrong, and their changes between electrodes 0.47 eV (94%), with 71% of signs right. In GaN the Fermi level always came out too near the valence band, by up to 1.2 eV. In our own tests, HSE06 in the whole stack differed from its edges alone by a mean of 0.15 eV, and by up to 0.7 (25%). An electrode twice as thick moved two stacks' barriers by up to 0.07 eV (3%), and Quantum ESPRESSO matched VASP's PBEsol barriers to a mean of 0.01 eV (under 1%). Faces of nearly the same energy can have very different barriers, and the search can miss a lower one. Between HfO₂, Hf₀.₅Zr₀.₅O₂ and ZrO₂ on one electrode, beyond the usual shift between those films, 30% of the barriers differed by over 0.25 eV (14% of their mean), and the worst by 2.5 eV, which can reverse the change on switching. So such a difference may come from the face that was found, and not from the film or electrode."], "members": [{"member": "BaTiO₃", "note": "Its cell has 15 Å², with an electrode strained by up to 0%. It has doubts on spin and carriers that may spill into the film in r²SCAN+rVV10.", "HSE06's edges on r²SCAN+rVV10's line-up": 0.65}, {"member": "PbTiO₃", "note": "Its cell has 15 Å², with an electrode strained by up to 2%. It has doubts on the k-mesh and spin. "}]}, {"quantity": "the electron barrier at the top electrode, with the polarisation pointing towards it, in eV", "methods_and_checks": ["Each is a shorted, periodic stack at 0 K, relaxed in r²SCAN+rVV10 in VASP from one domain, with interfaces that the learned potential PET-MAD proposed. The other methods are single points on that structure. The electrodes are strained onto the film, by amounts and in cells that can differ between members. An alloy is one ordered arrangement. A stack with an electrode of pure Fe, Co or Ni has collinear spin, and any other has no spin, even if it's magnetic. A barrier is the distance from the Fermi level to the film's band edge, extrapolated to its outermost cations along the straight line of the electrostatic potential at its middle's atoms, whose slope is the field. In a polar (001) fluorite that line is fitted with a tail from each face, which falls to 31% a plane, so its field is the one that the middle would have without the faces' distortions. These ideal interfaces miss our marks against measured ones, which are rough, oxidised and full of defects. Our 52 barriers with HSE06's edges are a mean of 0.6 eV (28%) off, counting three that we couldn't calculate as wholly wrong, and their changes between electrodes 0.47 eV (94%), with 71% of signs right. In GaN the Fermi level always came out too near the valence band, by up to 1.2 eV. In our own tests, HSE06 in the whole stack differed from its edges alone by a mean of 0.15 eV, and by up to 0.7 (25%). An electrode twice as thick moved two stacks' barriers by up to 0.07 eV (3%), and Quantum ESPRESSO matched VASP's PBEsol barriers to a mean of 0.01 eV (under 1%). Faces of nearly the same energy can have very different barriers, and the search can miss a lower one. Between HfO₂, Hf₀.₅Zr₀.₅O₂ and ZrO₂ on one electrode, beyond the usual shift between those films, 30% of the barriers differed by over 0.25 eV (14% of their mean), and the worst by 2.5 eV, which can reverse the change on switching. So such a difference may come from the face that was found, and not from the film or electrode."], "members": [{"member": "BaTiO₃", "note": "Its cell has 15 Å², with an electrode strained by up to 0%. It has doubts on spin and carriers that may spill into the film in r²SCAN+rVV10.", "r²SCAN+rVV10": 0.25, "PBEsol": 0.05, "LDA": 0.01, "RPBE": 0.1, "TASK": 0.36}, {"member": "PbTiO₃", "note": "Its cell has 15 Å², with an electrode strained by up to 2%. It has doubts on the k-mesh and spin. ", "r²SCAN+rVV10": -0.24, "PBEsol": -0.28, "LDA": -0.29, "RPBE": -0.27, "TASK": -0.2}], "agreement": {"margin": 0.05, "all methods": {"on_each_member's_sign": {"agree": 1, "disagree": 0, "too_close_to_tell": 1}, "on_each_pair's_order": {"agree": 1, "disagree": 0}}, "PBEsol against r²SCAN+rVV10": {"on_each_member's_sign": {"agree": 1, "disagree": 0, "too_close_to_tell": 1}, "on_each_pair's_order": {"agree": 1, "disagree": 0}, "mean_difference": -0.12, "mean_absolute_difference_as_percent_of_the_mean_size": 49.0, "mean_absolute_difference_in_changes_between_members_as_percent_of_their_mean_size": 32.7}, "LDA against r²SCAN+rVV10": {"on_each_member's_sign": {"agree": 1, "disagree": 0, "too_close_to_tell": 1}, "on_each_pair's_order": {"agree": 1, "disagree": 0}, "mean_difference": -0.145, "mean_absolute_difference_as_percent_of_the_mean_size": 59.2, "mean_absolute_difference_in_changes_between_members_as_percent_of_their_mean_size": 38.8}, "RPBE against r²SCAN+rVV10": {"on_each_member's_sign": {"agree": 2, "disagree": 0}, "on_each_pair's_order": {"agree": 1, "disagree": 0}, "mean_difference": -0.09, "mean_absolute_difference_as_percent_of_the_mean_size": 36.7, "mean_absolute_difference_in_changes_between_members_as_percent_of_their_mean_size": 24.5}, "TASK against r²SCAN+rVV10": {"on_each_member's_sign": {"agree": 2, "disagree": 0}, "on_each_pair's_order": {"agree": 1, "disagree": 0}, "mean_difference": 0.075, "mean_absolute_difference_as_percent_of_the_mean_size": 30.6, "mean_absolute_difference_in_changes_between_members_as_percent_of_their_mean_size": 14.3}}}, {"quantity": "the electron barrier at the top electrode, with the polarisation pointing away from it, with HSE06's band edges, in eV", "methods_and_checks": ["Each is a shorted, periodic stack at 0 K, relaxed in r²SCAN+rVV10 in VASP from one domain, with interfaces that the learned potential PET-MAD proposed. The other methods are single points on that structure. The electrodes are strained onto the film, by amounts and in cells that can differ between members. An alloy is one ordered arrangement. A stack with an electrode of pure Fe, Co or Ni has collinear spin, and any other has no spin, even if it's magnetic. A barrier is the distance from the Fermi level to the film's band edge, extrapolated to its outermost cations along the straight line of the electrostatic potential at its middle's atoms, whose slope is the field. In a polar (001) fluorite that line is fitted with a tail from each face, which falls to 31% a plane, so its field is the one that the middle would have without the faces' distortions. The values with HSE06's edges are r²SCAN+rVV10's, moved by HSE06's shift of the edge in the film's bulk, so for one bulk their changes are r²SCAN+rVV10's own. These ideal interfaces miss our marks against measured ones, which are rough, oxidised and full of defects. Our 52 barriers with HSE06's edges are a mean of 0.6 eV (28%) off, counting three that we couldn't calculate as wholly wrong, and their changes between electrodes 0.47 eV (94%), with 71% of signs right. In GaN the Fermi level always came out too near the valence band, by up to 1.2 eV. In our own tests, HSE06 in the whole stack differed from its edges alone by a mean of 0.15 eV, and by up to 0.7 (25%). An electrode twice as thick moved two stacks' barriers by up to 0.07 eV (3%), and Quantum ESPRESSO matched VASP's PBEsol barriers to a mean of 0.01 eV (under 1%). Faces of nearly the same energy can have very different barriers, and the search can miss a lower one. Between HfO₂, Hf₀.₅Zr₀.₅O₂ and ZrO₂ on one electrode, beyond the usual shift between those films, 30% of the barriers differed by over 0.25 eV (14% of their mean), and the worst by 2.5 eV, which can reverse the change on switching. So such a difference may come from the face that was found, and not from the film or electrode."], "members": [{"member": "BaTiO₃", "note": "Its cell has 15 Å², with an electrode strained by up to 0%. It has doubts on spin and carriers that may spill into the film in r²SCAN+rVV10.", "HSE06's edges on r²SCAN+rVV10's line-up": 1.65}, {"member": "PbTiO₃", "note": "Its cell has 15 Å², with an electrode strained by up to 2%. It has doubts on the k-mesh and spin. ", "HSE06's edges on r²SCAN+rVV10's line-up": 2.1}]}, {"quantity": "the electron barrier at the top electrode, with the polarisation pointing away from it, in eV", "methods_and_checks": ["Each is a shorted, periodic stack at 0 K, relaxed in r²SCAN+rVV10 in VASP from one domain, with interfaces that the learned potential PET-MAD proposed. The other methods are single points on that structure. The electrodes are strained onto the film, by amounts and in cells that can differ between members. An alloy is one ordered arrangement. A stack with an electrode of pure Fe, Co or Ni has collinear spin, and any other has no spin, even if it's magnetic. A barrier is the distance from the Fermi level to the film's band edge, extrapolated to its outermost cations along the straight line of the electrostatic potential at its middle's atoms, whose slope is the field. In a polar (001) fluorite that line is fitted with a tail from each face, which falls to 31% a plane, so its field is the one that the middle would have without the faces' distortions. These ideal interfaces miss our marks against measured ones, which are rough, oxidised and full of defects. Our 52 barriers with HSE06's edges are a mean of 0.6 eV (28%) off, counting three that we couldn't calculate as wholly wrong, and their changes between electrodes 0.47 eV (94%), with 71% of signs right. In GaN the Fermi level always came out too near the valence band, by up to 1.2 eV. In our own tests, HSE06 in the whole stack differed from its edges alone by a mean of 0.15 eV, and by up to 0.7 (25%). An electrode twice as thick moved two stacks' barriers by up to 0.07 eV (3%), and Quantum ESPRESSO matched VASP's PBEsol barriers to a mean of 0.01 eV (under 1%). Faces of nearly the same energy can have very different barriers, and the search can miss a lower one. Between HfO₂, Hf₀.₅Zr₀.₅O₂ and ZrO₂ on one electrode, beyond the usual shift between those films, 30% of the barriers differed by over 0.25 eV (14% of their mean), and the worst by 2.5 eV, which can reverse the change on switching. So such a difference may come from the face that was found, and not from the film or electrode."], "members": [{"member": "BaTiO₃", "note": "Its cell has 15 Å², with an electrode strained by up to 0%. It has doubts on spin and carriers that may spill into the film in r²SCAN+rVV10.", "r²SCAN+rVV10": 1.25, "PBEsol": 0.94, "LDA": 0.9, "RPBE": 1.02, "TASK": 1.46}, {"member": "PbTiO₃", "note": "Its cell has 15 Å², with an electrode strained by up to 2%. It has doubts on the k-mesh and spin. ", "r²SCAN+rVV10": 1.57, "PBEsol": 1.2, "LDA": 1.16, "RPBE": 1.27, "TASK": 1.82}], "agreement": {"margin": 0.05, "all methods": {"on_each_member's_sign": {"agree": 2, "disagree": 0}, "on_each_pair's_order": {"agree": 1, "disagree": 0}}, "PBEsol against r²SCAN+rVV10": {"on_each_member's_sign": {"agree": 2, "disagree": 0}, "on_each_pair's_order": {"agree": 1, "disagree": 0}, "mean_difference": -0.34, "mean_absolute_difference_as_percent_of_the_mean_size": 24.1, "mean_absolute_difference_in_changes_between_members_as_percent_of_their_mean_size": 18.8}, "LDA against r²SCAN+rVV10": {"on_each_member's_sign": {"agree": 2, "disagree": 0}, "on_each_pair's_order": {"agree": 1, "disagree": 0}, "mean_difference": -0.38, "mean_absolute_difference_as_percent_of_the_mean_size": 27.0, "mean_absolute_difference_in_changes_between_members_as_percent_of_their_mean_size": 18.8}, "RPBE against r²SCAN+rVV10": {"on_each_member's_sign": {"agree": 2, "disagree": 0}, "on_each_pair's_order": {"agree": 1, "disagree": 0}, "mean_difference": -0.265, "mean_absolute_difference_as_percent_of_the_mean_size": 18.8, "mean_absolute_difference_in_changes_between_members_as_percent_of_their_mean_size": 21.9}, "TASK against r²SCAN+rVV10": {"on_each_member's_sign": {"agree": 2, "disagree": 0}, "on_each_pair's_order": {"agree": 1, "disagree": 0}, "mean_difference": 0.23, "mean_absolute_difference_as_percent_of_the_mean_size": 16.3, "mean_absolute_difference_in_changes_between_members_as_percent_of_their_mean_size": 12.5}}}, {"quantity": "the upward polarisation in the film's middle, as a share of the bulk's at the same strain, after relaxing from the upward state", "methods_and_checks": ["Each is a shorted, periodic stack at 0 K, relaxed in r²SCAN+rVV10 in VASP from one domain, with interfaces that the learned potential PET-MAD proposed. The other methods are single points on that structure. The electrodes are strained onto the film, by amounts and in cells that can differ between members. An alloy is one ordered arrangement. A stack with an electrode of pure Fe, Co or Ni has collinear spin, and any other has no spin, even if it's magnetic. The barriers' changes on switching also miss our mark. Eight are a mean of 0.7 eV (130%) from measured ones, which is worse than guessing no change. SrRuO₃'s screening length on BaTiO₃ is 2.1 and 3.4 times two measured ones. An electrode twice as thick moved two stacks' changes by 0.05 eV (14 and 10%). Faces of nearly the same energy can have very different barriers, and the search can miss a lower one. Between HfO₂, Hf₀.₅Zr₀.₅O₂ and ZrO₂ on one electrode, beyond the usual shift between those films, 30% of the barriers differed by over 0.25 eV (14% of their mean), and the worst by 2.5 eV, which can reverse the change on switching. So such a difference may come from the face that was found, and not from the film or electrode."], "members": [{"member": "BaTiO₃", "note": "Its cell has 15 Å², with an electrode strained by up to 0%. It has doubts on spin and carriers that may spill into the film in r²SCAN+rVV10.", "r²SCAN+rVV10": 0.72}, {"member": "PbTiO₃", "note": "Its cell has 15 Å², with an electrode strained by up to 2%. It has doubts on the k-mesh and spin. ", "r²SCAN+rVV10": 0.55}]}, {"quantity": "the top electrode's electron barrier with the polarisation pointing away from it, less that with it pointing towards it, in eV", "methods_and_checks": ["Each is a shorted, periodic stack at 0 K, relaxed in r²SCAN+rVV10 in VASP from one domain, with interfaces that the learned potential PET-MAD proposed. The other methods are single points on that structure. The electrodes are strained onto the film, by amounts and in cells that can differ between members. An alloy is one ordered arrangement. A stack with an electrode of pure Fe, Co or Ni has collinear spin, and any other has no spin, even if it's magnetic. A barrier is the distance from the Fermi level to the film's band edge, extrapolated to its outermost cations along the straight line of the electrostatic potential at its middle's atoms, whose slope is the field. In a polar (001) fluorite that line is fitted with a tail from each face, which falls to 31% a plane, so its field is the one that the middle would have without the faces' distortions. A cubic electrode on a perovskite starts from one registry in both polarities, and otherwise each polarity has its own lowest interfaces. A change in their bonding can outweigh the imperfect screening, and reverse the sign. The barriers' changes on switching also miss our mark. Eight are a mean of 0.7 eV (130%) from measured ones, which is worse than guessing no change. SrRuO₃'s screening length on BaTiO₃ is 2.1 and 3.4 times two measured ones. An electrode twice as thick moved two stacks' changes by 0.05 eV (14 and 10%). Faces of nearly the same energy can have very different barriers, and the search can miss a lower one. Between HfO₂, Hf₀.₅Zr₀.₅O₂ and ZrO₂ on one electrode, beyond the usual shift between those films, 30% of the barriers differed by over 0.25 eV (14% of their mean), and the worst by 2.5 eV, which can reverse the change on switching. So such a difference may come from the face that was found, and not from the film or electrode."], "members": [{"member": "BaTiO₃", "note": "Its cell has 15 Å², with an electrode strained by up to 0%. It has doubts on spin and carriers that may spill into the film in r²SCAN+rVV10.", "r²SCAN+rVV10": 1.0, "PBEsol": 0.89, "LDA": 0.89, "RPBE": 0.92, "TASK": 1.1}, {"member": "PbTiO₃", "note": "Its cell has 15 Å², with an electrode strained by up to 2%. It has doubts on the k-mesh and spin. "}]}, {"quantity": "the top electrode's effective screening length, in Å", "methods_and_checks": ["Each is a shorted, periodic stack at 0 K, relaxed in r²SCAN+rVV10 in VASP from one domain, with interfaces that the learned potential PET-MAD proposed. The other methods are single points on that structure. The electrodes are strained onto the film, by amounts and in cells that can differ between members. An alloy is one ordered arrangement. A stack with an electrode of pure Fe, Co or Ni has collinear spin, and any other has no spin, even if it's magnetic. A barrier is the distance from the Fermi level to the film's band edge, extrapolated to its outermost cations along the straight line of the electrostatic potential at its middle's atoms, whose slope is the field. In a polar (001) fluorite that line is fitted with a tail from each face, which falls to 31% a plane, so its field is the one that the middle would have without the faces' distortions. The effective screening length is ε₀ times the barrier's change on switching, over the displacement field's. A cubic electrode on a perovskite starts from one registry in both polarities, and otherwise each polarity has its own lowest interfaces. A change in their bonding can outweigh the imperfect screening, and reverse the sign. The barriers' changes on switching also miss our mark. Eight are a mean of 0.7 eV (130%) from measured ones, which is worse than guessing no change. SrRuO₃'s screening length on BaTiO₃ is 2.1 and 3.4 times two measured ones. An electrode twice as thick moved two stacks' changes by 0.05 eV (14 and 10%). Faces of nearly the same energy can have very different barriers, and the search can miss a lower one. Between HfO₂, Hf₀.₅Zr₀.₅O₂ and ZrO₂ on one electrode, beyond the usual shift between those films, 30% of the barriers differed by over 0.25 eV (14% of their mean), and the worst by 2.5 eV, which can reverse the change on switching. So such a difference may come from the face that was found, and not from the film or electrode."], "members": [{"member": "BaTiO₃", "note": "Its cell has 15 Å², with an electrode strained by up to 0%. It has doubts on spin and carriers that may spill into the film in r²SCAN+rVV10.", "r²SCAN+rVV10": 0.163}, {"member": "PbTiO₃", "note": "Its cell has 15 Å², with an electrode strained by up to 2%. It has doubts on the k-mesh and spin. "}]}, {"quantity": "the field along the polarisation, in MV/cm", "methods_and_checks": ["Each is a shorted, periodic stack at 0 K, relaxed in r²SCAN+rVV10 in VASP from one domain, with interfaces that the learned potential PET-MAD proposed. The other methods are single points on that structure. The electrodes are strained onto the film, by amounts and in cells that can differ between members. An alloy is one ordered arrangement. A stack with an electrode of pure Fe, Co or Ni has collinear spin, and any other has no spin, even if it's magnetic. A barrier is the distance from the Fermi level to the film's band edge, extrapolated to its outermost cations along the straight line of the electrostatic potential at its middle's atoms, whose slope is the field. In a polar (001) fluorite that line is fitted with a tail from each face, which falls to 31% a plane, so its field is the one that the middle would have without the faces' distortions. A cubic electrode on a perovskite starts from one registry in both polarities, and otherwise each polarity has its own lowest interfaces. A change in their bonding can outweigh the imperfect screening, and reverse the sign. The barriers' changes on switching also miss our mark. Eight are a mean of 0.7 eV (130%) from measured ones, which is worse than guessing no change. SrRuO₃'s screening length on BaTiO₃ is 2.1 and 3.4 times two measured ones. An electrode twice as thick moved two stacks' changes by 0.05 eV (14 and 10%). Faces of nearly the same energy can have very different barriers, and the search can miss a lower one. Between HfO₂, Hf₀.₅Zr₀.₅O₂ and ZrO₂ on one electrode, beyond the usual shift between those films, 30% of the barriers differed by over 0.25 eV (14% of their mean), and the worst by 2.5 eV, which can reverse the change on switching. So such a difference may come from the face that was found, and not from the film or electrode."], "members": [{"member": "BaTiO₃", "note": "Its cell has 15 Å², with an electrode strained by up to 0%. It has doubts on spin and carriers that may spill into the film in r²SCAN+rVV10.", "r²SCAN+rVV10": -3.05, "PBEsol": -2.73, "LDA": -2.73, "RPBE": -2.81, "TASK": -3.39}, {"member": "PbTiO₃", "note": "Its cell has 15 Å², with an electrode strained by up to 2%. It has doubts on the k-mesh and spin. "}]}]}